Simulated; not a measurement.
{"formula": "Al5C3N", "space_group": "P6_3/mmc", "property": "self-trapping of a carrier as a small polaron", "of": {"carrier": "electron"}, "method": {"name": "r²SCAN supercell at one k-point, searched from several distortions in PBEsol, with the carrier's self-interaction avoided by taking its energy from an orbital of the distorted, neutral cell and its forces from a run with a twentieth of it", "program": "VASP 6.6.1, with our DFT code for the permittivities", "known_error": "In 34 cases in oxides and halides, of which only three were free holes, it agreed with measurement on whether a carrier traps itself."}, "notes": ["A starting distortion around a single atom was calculated for Al, and for no other element.", "Only a few of the crystal's bonds and sites were distorted, so a trap elsewhere isn't ruled out.", "The remaining notes are on the crystal's structure and ground state.", "A measured crystal that otherwise matches it is reported with a distortion to a lower symmetry, which the calculated one lacks.", "The gap in r²SCAN is typically 20 to 30% too narrow, by our tests."], "values": {"trapping_energy_eV": 0.0}, "structure": {"cell": {"a": 3.328, "c": 20.806}, "sites": [["Al", "2c", "1/3", "2/3", 0.25], ["Al", "4e", 0, 0, 0.1541], ["Al", "4f", "1/3", "2/3", 0.0479], ["C", "2a", 0, 0, 0], ["C", "4f", "1/3", "2/3", 0.14], ["N", "2b", 0, 0, 0.25]], "relaxed_in": "r²SCAN", "starting_structure": "a measured one from the Crystallography Open Database"}, "ground_state": {"method": "r²SCAN", "program": "our DFT code", "energy_above_hull_meV_per_atom": 47, "magnetic_order": "none"}, "notes_on_the_results": {"notes": ["The supercell has 126 atoms, and its images lie 8.8 Å apart. In that cell, at one mean-value k-point, away from Γ, VASP relaxed four starting distortions with PBEsol, in which none bound the electron, and then the likeliest of them with r²SCAN. In r²SCAN, at that k-point, the undistorted cell's lowest empty orbital is 55% on Al, 40% on C and 6% on N, counting only what lies within spheres about the atoms, which would miss much of it if it is s-like.", "No self-trapped electron was found. From the likeliest starting structure it spread too far to count as localised in both functionals, even when the forces that it exerts on the atoms were artificially increased. So the trapping energy is given as 0. A large polaron, wider than the cell, isn't ruled out.", "The remaining notes are on the crystal's structure and ground state.", "The crystal's relaxation began in space group P6_3mc with 18 atoms in the primitive cell, and ended within 0.03 Å of the higher symmetry of space group P6_3/mmc."]}, "run_times": {"this_property": ["Our DFT code, r²SCAN single point (18 atoms, 98 k-points): 6 s on 4 vCPUs (AMD EPYC).", "Our DFT code, r²SCAN DFPT Γ-point phonons, permittivity and Born charges with their ground state (18 atoms, 128 k-points, further k-points of its own for the field's response): 25 s on 16 vCPUs (AMD EPYC)."]}}